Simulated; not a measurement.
{"formula": "ScCoNiAl", "space_group": "F-43m", "property": "optical response and colour of a metal", "method": {"name": "r²SCAN", "program": "our DFT code", "known_error": "In our tests on 21 metals, its reflectance near 633 nm missed the measured one by 4 percentage points in the median, but by 19 to 28 in copper, TiN and AuAl₂, and in an earlier test by 38 in VN."}, "notes": ["The spectrum is that of independent particles, without local fields or spin–orbit coupling. The free electrons' damping isn't calculated, but taken as 0.1 eV. The transitions between bands are smeared by 0.1 eV, and their lifetimes, which would smooth peaks and dips, are left out.", "A reflectance is a flat surface's at normal incidence, and the colour is that of its mirror reflection in daylight. They and ε are means over polarisations. The film is free-standing and has that mean ε, and the sunlight is AM1.5G. The sphere is far smaller than the wavelength, and a value for a range is a mean over photon energy.", "These are the figures of the magnetic order that is given, and can change much with that order. The plasma energy and colour can be far off if the moments are false. Its magnetic order, with its orbitals, has less symmetry than the structure, and so adds to any difference between polarisations. Domains, or warmth, would average that part out.", "The lowest plasmon is taken as the first energy at which ε₁ rises through zero with an ε₂ under 2, or under 5 if that zero is sharp. The strongest peak of energy loss can lie far higher. Over 8 eV ε₁ often grazes zero, so the plasmon can be many eV wide, and another zero could have counted. Its energy hasn't been tested against measurement.", "The remaining notes are on the crystal's structure and ground state.", "r²SCAN can give a metal moments that are too large, or that the real one lacks, and can choose the wrong order."], "caution": "The crystal's structure or ground state is in some doubt; see the notes after the results.", "values": {"unscreened_plasma_energy_of_free_electrons_eV": 4.09, "lowest_plasmon_eV": 15.5, "interband_onset_eV": null, "reflectance_percent": {"450 nm": 42, "550 nm": 50, "633 nm": 51, "650 nm": 51}, "permittivity_at_633_nm": {"ε1": 1.6, "ε2": 18}, "interband_ε2": {"0.5 eV": 23, "0.75 eV": 28, "1 eV": 27, "1.25 eV": 26, "1.5 eV": 21, "2 eV": 18, "3 eV": 9.9, "5 eV": 12}, "colour_CIELAB": {"L*": 76, "a*": 0, "b*": 7, "C*": 7}, "sunlight_absorbed_by_an_opaque_piece_percent": 47, "daylight_through_a_10_nm_film_percent": 28, "width_of_hyperbolic_range_eV": null, "absorption_of_a_small_sphere_in_water_um2_per_um3": {"400 to 700 nm": 18, "700 to 1350 nm": 6.0}, "mean_interband_ε2_from_800_to_2500_nm": 27}, "structure": {"cell": {"a": 6.014}, "sites": [["Sc", "4a", 0, 0, 0], ["Co", "4c", 0.25, 0.25, 0.25], ["Ni", "4d", 0.75, 0.75, 0.75], ["Al", "4b", 0.5, 0.5, 0.5]], "relaxed_in": "r²SCAN", "starting_structure": "a calculated one from the Open Quantum Materials Database"}, "ground_state": {"method": "r²SCAN", "program": "our DFT code", "energy_above_hull_meV_per_atom": 0, "magnetic_order": "antiferromagnetic", "kind_of_order_is_decided_in_this_method": false}, "repeats": [{"of": "a metal's optical spectrum", "report": ["Where the record gives no value, any figure that this repeat has for it isn't a value either.", "Optical spectrum by independent particles, in VASP with r²SCAN, on the structure that r²SCAN relaxed in our DFT code, without local fields or spin–orbit coupling. It takes from our DFT code what the highest bands add to ε₁. The free electrons' damping isn't calculated, but taken as 0.1 eV. VASP smears the transitions by 0.25 eV, against 0.1 in our DFT code, so more of the lowest ones' absorption can show at 0.5 eV.", "The free electrons' plasma energy is 4.01 eV (4.1 at 11° from a, 4.1 at 11° from b and 3.9 along c). The mean ε₁ first rises through zero at 1.07 eV, but with an ε₂ of 27 that is too damped to count as a plasmon. The lowest zero that is sharp, or has little loss, is the plasmon at 15.50 eV.", "The transitions between bands give a mean ε₂ of 36 at 0.5 eV, 26 at 1 eV, 17 at 2 eV, 10 at 3 eV and 12 at 5 eV. Up to 8 eV, it has a peak of 12 at 4.8 eV. It is already over 1 at 0.3 eV, the lowest energy that is looked at, so no onset is given. A clear window, in which it stays under 1 just above the plasmon, is looked for only where the plasmon lies under 5 eV.", "At 633 nm (1.96 eV) the mean ε is 1.1 + 18i, which carries no surface plasmon at this wavelength, so that the quality −ε₁/ε₂ counts as 0, and a flat surface reflects 51%, as a mean over polarisations. By axis, ε is −1.1 + 17i along a, −1.1 + 17i along b and 5.4 + 19i along c. With the polarisation, the reflectance runs from 49 to 52%, a contrast of 4 points by the unrounded values.", "It reflects 43% at 450 nm, 50% at 550 nm and 51% at 650 nm. In daylight that is a lightness L* of 76, with a* = −1 (red is positive and green negative) and b* = 6 (yellow is positive and blue negative), for a chroma of 7.", "An opaque piece absorbs 47% of sunlight (AM1.5G), and a free film 10 nm thick would pass 28% of daylight.", "A sphere of it in water, far smaller than the wavelength, has a cross-section for absorption, in μm² for each μm³, of 18 from 400 to 700 nm and 6.1 from 700 to 1350 nm, as means over photon energy. It has no strong, clear peak between 0.5 and 5 eV, but rises to 43 by 5 eV. The sphere's plasmon needs ε₁ near −3.5 and a small ε₂.", "From 800 to 2500 nm the transitions between bands give a mean ε₂ of 26. Within that range their ε₂ is 36 at 0.5 eV, 29 at 0.75 eV, 26 at 1 eV, 24 at 1.25 eV and 21 at 1.5 eV.", "From 1.41 eV to 2.59 eV, ε₁ is negative for one polarisation and positive for another, and that is the widest of several such stretches. But to count as hyperbolic it has to be larger in size than ε₂ in both, and no such range is 0.05 eV wide. Within that stretch it comes nearest at 2.14 eV, where ε is −1.0 + 15i along a and 3.3 + 19i along c.", "These values are from the mean of the spectra on several k-meshes, whose plasma energies are 3.9, 4.1 and 4.1 eV.", "The order of its spins splits polarisations that the printed crystal makes alike, so we don't rely on its contrast or hyperbolic range."]}], "notes_on_the_results": {"notes": ["The free electrons' plasma energy is 4.09 eV (4.2 along a, 4.2 along b and 3.9 along c). The mean ε₁ first rises through zero at 0.92 eV, but with an ε₂ of 29 that is too damped to count as a plasmon. The lowest zero that is sharp, or has little loss, is the plasmon at 15.50 eV.", "Up to 8 eV, the mean ε₂ of the transitions between bands has a local peak of 12 at 4.9 eV. It is already over 1 at 0.3 eV, the lowest energy that is looked at, so no onset is given. A clear window, in which it stays under 1 just above the plasmon, is looked for only where the plasmon lies under 5 eV.", "At 633 nm, by axis, ε is −0.55 + 17i along b, −0.55 + 17i along a and 6.0 + 21i along c.", "The absorption of a small sphere of it in water has no strong, clear peak between 0.5 and 5 eV, but rises to 42 μm² per μm³ by 5 eV. The sphere's plasmon needs ε₁ near −3.5 and a small ε₂.", "From 1.47 eV to 2.62 eV, ε₁ is negative for one polarisation and positive for another, and that is the widest of several such stretches. But to count as hyperbolic it has to be larger in size than ε₂ in both, and no such range is 0.05 eV wide. Within that stretch it comes nearest at 1.76 eV, where ε is −2.4 + 19i along b and 6.9 + 16i along c.", "The order of its spins splits polarisations that the structure makes alike, so its contrast between polarisations and any hyperbolic range may owe something to that order, and aren't given as values.", "The remaining notes are on the crystal's structure and ground state.", "The magnetic order is undecided, since the lowest states are too close to rank with confidence."]}, "run_times": {"this_property": ["Our DFT code, r²SCAN single point with independent-particle optics (8 atoms, 2,048 k-points, 65 empty bands, spin-polarised): 20 min on 16 vCPUs (AMD EPYC)."]}}